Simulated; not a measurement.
{"formula": "Hf2VCo3", "space_group": "R-3m", "property": "orbital make-up of the electronic states", "method": {"name": "r²SCAN, with Löwdin's projections of the states", "program": "our DFT code", "known_error": "In our tests on 61 crystals, our DFT code and VASP agreed within 0.05 eV on a centre and 1 point on a share nine times in ten, but another choice of orbitals often changes a share by 10 to 60% of itself, and typically moves a centre by 0.1 eV, or by 0.3 for an early metal's d and 0.7 for a metal's p."}, "notes": ["Our DFT code projects the states on free atoms' orbitals, made orthogonal by Löwdin's method, and our own script averages over energy, so counts and shares are approximate.", "A shell's centre is the mean energy of the middle 80% of its filled states, over all its element's atoms, and its marks are the means around their 10% and 90% points. Its count includes its share of the bonds, so a formally empty shell has one too.", "Energies are from the Fermi level, and states are counted down to −12 eV, or −17 for Hf 5d and V 3d. A shell may have gaps between its marks, so its centre is a mean and needn't be a level. Weight in a distant band can pull a mark far out, and the centre too.", "Densities of states are of both spins, and are converged to about 5%, except beside narrow peaks and in dips. Those at the Fermi level are averaged over about 0.1 eV, so beside a steep edge they take in its tail.", "The rest of the states lies in shells that aren't named, such as most elements' outer s, or in no orbital, as between the atoms. Most metals' empty p shells aren't projected on, so their neighbours' counts and shares take in part of that weight.", "These states are calculated without spin–orbit coupling, which would split Hf 5d.", "The remaining notes are on the crystal's structure and ground state.", "r²SCAN puts the magnetic metals Cr, Fe and Co too low in energy beside many of their compounds, so one that has been made can seem unstable, most of all where that element is among its competing phases."], "structure": {"cell": {"a": 5.03, "c": 11.347}, "sites": [["Hf", "6c", 0, 0, 0.3721], ["V", "3a", 0, 0, 0], ["Co", "9d", 0.5, 0, 0.5]], "relaxed_in": "r²SCAN", "starting_structure": "a calculated one, made by putting other elements into a structure from the Materials Project or the Crystallography Open Database and relaxing it with the learned potential PET-OMat"}, "values": {"filled_shells": {"Hf 5d": {"electrons_per_atom": 3.2, "centre_eV": -2.59, "lower_mark_eV": -4.6, "upper_mark_eV": -0.7}, "V 3d": {"electrons_per_atom": 4.0, "centre_eV": -2.27, "lower_mark_eV": -4.2, "upper_mark_eV": -0.5}, "Co 3d": {"electrons_per_atom": 7.9, "centre_eV": -2.15, "lower_mark_eV": -3.7, "upper_mark_eV": -0.8}}, "states_at_the_fermi_level_per_eV_per_atom": 0.85, "mean_states_per_eV_per_atom_in_ranges_from_the_fermi_level": {"−1.5 to 0 eV": 1.08, "−0.3 to 0 eV": 0.73, "0 to 0.3 eV": 0.82, "0 to 1.5 eV": 1.16}, "shares_at_the_fermi_level_percent": {"Co 3d": 41, "Hf 5d": 27, "V 3d": 18, "the rest": 13}, "states_at_the_fermi_level_per_eV_per_atom_of_its_element": {"Hf 5d": 0.7, "V 3d": 0.93, "Co 3d": 0.71}}, "ground_state": {"method": "r²SCAN", "program": "our DFT code", "energy_above_hull_meV_per_atom": 65, "magnetic_order": "none"}, "notes_on_the_results": {"notes": ["Within 1.5 eV of the Fermi level the density of states, per eV and atom and averaged over about 0.1 eV, is highest (1.74) at −1.15 eV. It stays above half of that from −2.93 to −0.68 eV, which reaches beyond those 1.5 eV. Within 1.5 eV of the Fermi level it is lowest (0.70) at −0.20 eV."]}, "run_times": {"this_property": ["Our DFT code, r²SCAN single point with density of states (6 atoms, 9×9×9 k-mesh, 16×16×16 k-mesh for the density of states): 14 s on 16 vCPUs (AMD EPYC)."]}}